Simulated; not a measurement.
{"formula": "Fr2CeAgBr6", "space_group": "Fm-3m", "property": "effective masses", "method": {"name": "r²SCAN+U without spin–orbit coupling or phonons, as the bare bands' conductivity masses, averaged over each edge's carriers at 300 K", "program": "The DFT code and BoltzTraP2 26.3.1"}, "notes": ["The distance to the next band is the least at one k-point, among the states within 0.1 eV of the edge.", "A density-of-states mass is that of one band with both spins which would hold as many carriers.", "Spin–orbit coupling on its heavy atoms can change the masses markedly.", "The moments are held in their order, which a real crystal may have lost at 300 K. Another order, even of nearly the same energy, can halve or double a heavy mass.", "Values are capped at 50 mₑ. A heavier mass is only rough, and the interpolation's noise can make it far too light.", "These masses can depend strongly on the U, and with the same U two codes differed by a quarter in one of our tests. Real carriers in such a crystal may hop as small polarons, which are left out.", "The remaining notes are on the crystal's structure and ground state.", "Nearly all the compounds of Fr from which the hull is built are copies of like elements' compounds, so a missing competing phase is likelier than usual.", "In our tests on UO₂, CeO₂ and CeF₃, the gap in r²SCAN+U was about 1 to 3 eV too narrow (against the measured gaps in Chen and Kaltsoyannis, J. Phys. Chem. C 126, 11426, 2022; Lukens et al., Chemical Science, 2023; and Itoh et al., Journal of Luminescence, 2009).", "r²SCAN+U can choose the wrong magnetic order, or give one to a crystal that really has none."], "caution": "Some of these results are doubtful; see the notes after them.", "values": {"electron_mass_mₑ": 15, "electron_density_of_states_mass_mₑ": 10, "effective_density_of_conduction_states_at_300_K_per_cm3": 8.5e+20, "conduction_bottom_at": "L", "distance_to_the_next_conduction_band_of_its_spin_eV": 0.0, "distance_to_the_conduction_bottom_of_the_other_spin_eV": 0.89, "hole_mass_mₑ": "over 50", "hole_density_of_states_mass_mₑ": 22, "effective_density_of_valence_states_at_300_K_per_cm3": 2.5e+21, "valence_top_at": "W", "distance_to_the_next_valence_band_of_its_spin_eV": 0.77, "distance_to_the_valence_top_of_the_other_spin_eV": 0.73}, "structure": {"cell": {"a": 11.503}, "sites": [["Fr", "8c", 0.25, 0.25, 0.25], ["Ag", "4a", 0, 0, 0], ["Ce", "4b", 0.5, 0.5, 0.5], ["Br", "24e", 0.248, 0, 0]], "relaxed_in": "r²SCAN+U (U = 1 eV on Ce)", "starting_structure": "a guess, made by putting other elements into another crystal's structure, with its cell estimated from like compounds, by learned potentials and a fit to DFT's volumes"}, "ground_state": {"method": "r²SCAN+U", "program": "dft", "energy_above_hull_meV_per_atom": 0, "magnetic_order": "ferromagnetic", "kind_of_order_is_decided_in_this_method": false}, "notes_on_the_results": {"notes": ["The valence band comes within 0.02 eV of its top at L too.", "Holes, whose edge lies at W: 34000 mₑ in all directions. Their band comes within 0.02 eV of that edge at L, where the gap counts as direct. Their density-of-states mass, that of one band with both spins which would hold as many carriers as all their valleys do, is 21.8 mₑ. At the edge's own wavevector, the next band of its spin lies 0.97 eV lower. Among the states within 0.1 eV of the edge, that vertical distance falls to about 0.77 eV. The other spin's edge lies about 0.73 eV lower.", "HSE06 puts the conduction bottom at Γ, so the electrons' masses may differ from these.", "HSE06 puts the valence top at L, so the holes' masses may differ from these.", "The gap of these bands, 2.06 eV, is well under HSE06's, 4.56, so their edges may be other states than the real ones, or have other shapes.", "The conduction band may be cerium's 4f, which r²SCAN misplaces.", "The remaining notes are on the crystal's structure and ground state.", "The magnetic order is undecided, since the lowest states are too close to rank with confidence. The spins lie 8.1 Å or more apart and hardly couple, so they would be paramagnetic at all but the lowest temperatures."], "on_the_method": {"known_error": "We have no test on magnets or on bands as narrow as its electrons' and holes', whose masses depend strongly on the functional and the U, and whose real carriers often hop as small polarons."}}, "run_times": {"this_property": ["r²SCAN+U single point with band energies, 3 runs (10 atoms, 128 k-points, spin-polarised): from 34 s (bands at 1 k-point) to 77 s (bands at 10 k-points) on 4 vCPUs (Intel Xeon), summing to 2.6 min.", "r²SCAN+U single point with band energies, 3 runs (10 atoms, 128 k-points, spin-polarised): from 48 s (bands at 63 k-points) to 1.7 min (bands at 320 k-points) on 16 vCPUs (Intel Xeon), summing to 3.8 min.", "BoltzTraP2, band interpolation and Boltzmann transport (10 atoms, 4 bands, 51 irreducible k-points): 5 s on 4 vCPUs (Intel Xeon).", "Together these used 71 vCPU-minutes."]}}